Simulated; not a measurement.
{"formula": "Rb4ThMo4O16", "space_group": "C2/c", "property": "point defect", "of": {"defect": "N on O's site", "site": ["O", "8f", 0.0554, 0.4408, 0.3678]}, "method": {"name": "DD-RSH-CAM supercell at one k-point, with the atoms held where r²SCAN left them after a search in PBEsol, and corrected for its size", "program": "VASP 6.6.1, with our DFT code for the band gap and the permittivities, and pydefect 0.10.1 for the correction", "known_error": "Four deep acceptors' levels were 0.4 to 1.2 eV deeper than measured."}, "notes": ["Only the nearest neighbours are listed, so longer bonds may be left out.", "The remaining notes are on the crystal's structure and ground state.", "In a wide-gap oxide of Ti, V, Nb, Ta, Mo or W, the gap in r²SCAN is typically 0 to 15% below the measured edge of absorption, by our tests."], "caution": "Some of these results are doubtful; see the notes after them.", "structure": {"cell": {"a": 26.921, "b": 6.39, "c": 11.408, "beta": 114.05}, "sites": [["Rb", "8f", 0.1106, 0.2483, 0.2058], ["Rb", "8f", 0.2253, 0.2523, 0.6494], ["Th", "4e", 0, 0.7475, 0.25], ["Mo", "8f", 0.0509, 0.2453, 0.474], ["Mo", "8f", 0.1637, 0.2176, 0.9182], ["O", "8f", 0.0027, 0.0535, 0.381], ["O", "8f", 0.0318, 0.362, 0.5919], ["O", "8f", 0.0554, 0.4408, 0.3678], ["O", "8f", 0.0911, 0.1583, 0.8393], ["O", "8f", 0.114, 0.1328, 0.5546], ["O", "8f", 0.1806, 0.4221, 0.8389], ["O", "8f", 0.1834, 0.2852, 0.0804], ["O", "8f", 0.1976, 0.01, 0.4051]], "relaxed_in": "r²SCAN", "starting_structure": "a measured one from the Crystallography Open Database"}, "values": {"host_band_gap_eV": 7.25, "stable_charges": [3, 2, 1, -1], "further_charges_may_be_stable": true, "transition_levels": [{"charges": "+3/+2", "above_valence_band_eV": 1.43, "below_conduction_band_eV": 5.82}, {"charges": "+2/+1", "above_valence_band_eV": 2.83, "below_conduction_band_eV": 4.42}, {"charges": "+1/-1", "above_valence_band_eV": 3.59, "below_conduction_band_eV": 3.66}]}, "ground_state": {"method": "r²SCAN", "program": "our DFT code", "energy_above_hull_meV_per_atom": 0, "magnetic_order": "none"}, "notes_on_the_results": {"notes": ["Charges from +3 to −1 were calculated, in a supercell of 100 atoms whose images lie 12.8 Å apart. There, at one mean-value k-point, away from Γ, VASP relaxed 18 defect structures with PBEsol, and then, with r²SCAN, the best at each charge that the defect held. A relaxation stops, often at its first step in the second functional, once it is predicted to gain under 4 meV more in the first or 8 meV in the second, and that gain is counted. One that runs out of steps may have up to 50 meV left. The size correction (after Kumagai and Oba) uses a static permittivity of 7.3 to 10.3 by axis. Of three sites it is on the one that is lowest at a charge of −1, by 0.00 and 0.79 eV in PBEsol. Its other charges were started only there, and on another site its levels may differ. Of the eight sites that O has, only three were calculated.", "VASP then ran DD-RSH-CAM on five of the defect's structures and on the perfect cell, with the atoms held. Those are the states that were stable in r²SCAN or might become so, and the hybrid hasn't tested any other charge. The valence-band top is the perfect cell's highest level, moved by r²SCAN's step from its k-point to the true top, and the gap of 7.2 eV is DD-RSH-CAM's by our DFT code. These values leave out spin–orbit coupling, which hardly changes the ground state's gap. DD-RSH-CAM's share of exact exchange falls from 100% at short range to 33% at long range, which is the inverse of the crystal's electronic permittivity, and is half way between at 0.4 Å. Where a band edge is made of d levels whose shell isn't full, DD-RSH-CAM's gap can be far too wide: by 1 to 3 eV in the monoxides from MnO to NiO (Liu et al., 2020, J. Phys.: Condens. Matter 32, 015502). In our tests it is 0.7 eV too wide in TiO₂, whose shell is empty, and in LiCoO₂, whose cobalt has no moment, it is 6.5 eV where HSE06 gives 4.2. Where a band edge is made of f levels, DD-RSH-CAM's gap can be far too wide. In our tests of CeO₂ and ThO₂, whose f shells are empty, it is 5.0 and 7.3 eV, where HSE06 gives 3.6 and 6.1.", "As the Fermi level rises through the gap, the defect's charge goes from +3 to +2, then +1, then −1. (+3/+2) lies 1.43 eV above the valence-band top and 5.82 eV below the conduction-band bottom. (+2/+1) lies 2.83 eV above the valence-band top and 4.42 eV below the conduction-band bottom. (+1/−1) lies 3.59 eV above the valence-band top and 3.66 eV below the conduction-band bottom. It takes more than one electron at once, but there the charge 0 lies 0.03 eV higher, so near that a negative U isn't shown.", "Counting from the valence-band top, the study from r²SCAN's energies, in HSE06's gap of 5.1 eV, has (+3/+2) at 0.24 eV; (+2/+1) at 1.25 eV; (+1/−1) at 2.11 eV. That puts (+3/+2) 4.91 eV, (+2/+1) 3.89 eV and (+1/−1) 3.04 eV below HSE06's conduction-band bottom.", "At a charge of −1, it has 1 Mo at 1.75 Å and 1 Th at 2.42 Å, where O had 1 Mo at 1.78 Å and 1 Th at 2.50 Å. At a charge of +1, it has 1 O at 1.43 Å, 1 Mo at 1.88 Å and 1 Th at 2.54 Å, where O had 1 Mo at 1.78 Å and 1 Th at 2.50 Å, and lies 0.4 Å off the site, and one O atom has moved 1.2 Å towards the defect's site. At a charge of +2, with one unpaired electron and 76% of the atoms' spin on one N and one O, it has 1 O at 1.33 Å and 1 Th at 2.58 Å, where O had 1 Mo at 1.78 Å and 1 Th at 2.50 Å (of which 1 Mo is now 1.98 Å away), and lies 0.4 Å off the site, and one O atom has moved 1.3 Å towards the defect's site. At a charge of +3, it has 1 O at 1.24 Å and 1 Th at 2.48 Å, where O had 1 Mo at 1.78 Å and 1 Th at 2.50 Å (of which 1 Mo is now 2.06 Å away), and lies 0.6 Å off the site, and 2 O atoms have moved 1.0 to 1.2 Å towards the defect's site.", "At a charge of +3, DD-RSH-CAM leaves a force of 3.5 eV/Å, net of any in the perfect cell, on an atom, so that state might gain up to some tenths of an eV by relaxing.", "In the study in r²SCAN, the last hole at a charge of +3 is bound hardly more deeply, if at all, than one that traps itself in the perfect crystal, which gains 0.89 eV with its self-interaction avoided. So it may belong or pass to the host, and that charge may not be stable."]}, "run_times": {"this_property": ["Our DFT code, r²SCAN DFPT permittivity and Born charges with their ground state (50 atoms, 15 k-points, further k-points of its own for the field's response): 79 s on 16 vCPUs (Intel Xeon).", "Our DFT code, RPA@r²SCAN dielectric matrix at one q-point with its ground state (50 atoms, 3 k-points, 3,738 empty bands, 100 eV screening cutoff): 7.9 min on 16 vCPUs (AMD EPYC).", "Our DFT code, DD-RSH-CAM single point (50 atoms, 9 k-points): 4.9 min on 32 vCPUs (Intel Xeon).", "Our DFT code, DD-RSH-CAM's screened stand-in single point with band energies (50 atoms, 9 k-points, bands at 4 k-points): 8.1 min on 32 vCPUs (Intel Xeon).", "Our DFT code, r²SCAN single point (50 atoms, 15 k-points): 12 s on 16 vCPUs (AMD EPYC).", "Our DFT code, HSE06 single point with band energies (50 atoms, 9 k-points, bands at 4 k-points): 6.1 min on 32 vCPUs (AMD EPYC).", "Our DFT code, r²SCAN single point with band energies (50 atoms, 36 k-points, bands at 4 k-points): 22 s on 16 vCPUs (AMD EPYC).", "Our DFT code, r²SCAN DFPT Γ-point phonons, permittivity and Born charges with their ground state (50 atoms, 15 k-points, further k-points of its own for the field's response): 4.4 min on 16 vCPUs (AMD EPYC).", "pydefect, finite-size charge corrections, 23 runs: 2 to 4 s each on 4 vCPUs, summing to 59 s.", "Its runs, timed or not, include those on the perfect crystal, and the semilocal search for the defect's structures."]}}